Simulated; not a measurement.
{"formula": "CsCeTeSe", "space_group": "P-3m1", "property": "Bader charges", "method": {"name": "r²SCAN+rVV10, with Bader's analysis of the density", "program": "our DFT code", "known_error": "In our tests on over 100 crystals, our DFT code's and VASP's mean charges of an element differed by 0.01 e in the median, and by about 0.3 e at most, in perchlorates, where our DFT code's match a calculation with all the electrons."}, "notes": ["Sites are numbered by element in the order of the structure's list, and are given only where an element's atoms differ by 0.05 e or more.", "A Bader charge is not an oxidation state: in a salt it's usually smaller, and in an alloy it also counts how the atoms share the space.", "Our own script averages the atoms' charges, and gives any maximum of the density on a bond between two like atoms of a non-metal or metalloid to those atoms.", "The values leave out spin–orbit coupling.", "The remaining notes are on the crystal's structure and ground state.", "r²SCAN leaves the 4f electron of trivalent Ce at the Fermi level, which can make an insulator a metal. A partly filled 4f shell has several states in r²SCAN, and a calculation can end in one that is up to 0.1 eV per atom above the lowest.", "With spin–orbit coupling a gap in r²SCAN+rVV10 is usually too narrow, so it needn't be nearer the real one than the gap without.", "r²SCAN+rVV10 can choose the wrong magnetic order, or give one to a crystal that really has none."], "caution": "The crystal's structure or ground state is in some doubt; see the notes after the results.", "values": {"mean_charges_e": {"Cs": 0.76, "Ce": 1.77, "Te": -1.23, "Se": -1.3}, "charges_of_unlike_sites_e": {"Ce1": 1.84, "Ce2": 1.7}, "mean_basin_volumes_Å3": {"Cs": 39.7, "Ce": 22.6, "Te": 49.2, "Se": 41.0}}, "structure": {"cell": {"a": 4.532, "c": 17.195}, "sites": [["Cs", "2d", "1/3", "2/3", 0.2362], ["Ce", "1a", 0, 0, 0], ["Ce", "1b", 0, 0, 0.5], ["Te", "2d", "1/3", "2/3", 0.6058], ["Se", "2d", "1/3", "2/3", 0.9108]], "relaxed_in": "r²SCAN+rVV10", "starting_structure": "a calculated one from the Open Quantum Materials Database"}, "ground_state": {"method": "r²SCAN+rVV10", "program": "our DFT code", "energy_above_hull_meV_per_atom": 11, "magnetic_order": "antiferromagnetic", "kind_of_order_is_decided_in_this_method": false}, "notes_on_the_results": {"notes": ["The remaining notes are on the crystal's structure and ground state.", "The magnetic order is undecided, since the lowest states are too close to rank with confidence.", "Beside the open 4f shell of trivalent Ce, the gap in r²SCAN+rVV10 usually opens at the 4f levels, and one of this size was typically a third of HSE06's in our tests."]}, "run_times": {"this_property": ["Our DFT code, r²SCAN+rVV10 single point with Bader charges (16 atoms, 96 k-points, spin-polarised): 2.4 min on 16 vCPUs (Intel Xeon)."]}}